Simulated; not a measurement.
{"formula": "C14H10N6", "space_group": "P-1", "property": "relaxed structure and formation energy", "method": {"name": "r²SCAN+rVV10", "program": "dft", "known_error": "On molecular and organic crystals with hydrogen in our tests, none with a Hubbard U, it put 14 formation energies 0.1 eV per atom below their measured enthalpies, and made volumes 5% too small, on average. Its competing phases and elements may have used any of our builds. Put on one zero, their energies agreed within 0.13 meV per atom in nine of ten, but about one magnetic run in fifty ended in another state."}, "notes": ["The hull is built from a list of measured and predicted phases of these elements, in the same method. Most of those were relaxed by a learned potential and then loosely by DFT, which in a few left the potential's cell as it was.", "The formation energy leaves out zero-point energy, which matters with so much hydrogen.", "The cohesive energy is relative to free atoms, and not to free molecules.", "An organic compound can lie far above the hull and still keep, since its bonds change only over high barriers.", "The groups are judged by their atoms' distances, and leave out bonds to metals.", "A label such as C1 counts that element's sites, in the structure's order.", "The formation energy is relative to graphite, H₂ molecules and N₂ molecules.", "Our list of phases has no other structure of this formula, so none was compared.", "In a crystal of molecules, the gap in r²SCAN+rVV10 was typically 35 to 45% narrower than by G₀W₀ in our tests."], "structure": {"cell": {"a": 7.92, "b": 8.294, "c": 10.046, "alpha": 94.03, "beta": 106.6, "gamma": 109.68}, "sites": [["C", "2i", 0.0304, 0.2489, 0.0576], ["C", "2i", 0.1169, 0.4032, 0.8707], ["C", "2i", 0.1367, 0.9924, 0.705], ["C", "2i", 0.1561, 0.39, 0.013], ["C", "2i", 0.162, 0.7741, 0.5295], ["C", "2i", 0.2383, 0.5419, 0.8332], ["C", "2i", 0.2501, 0.9111, 0.6456], ["C", "2i", 0.2701, 0.7021, 0.477], ["C", "2i", 0.3185, 0.5166, 0.111], ["C", "2i", 0.3947, 0.6631, 0.9394], ["C", "2i", 0.4164, 0.2947, 0.5152], ["C", "2i", 0.4442, 0.0964, 0.3411], ["C", "2i", 0.4464, 0.974, 0.7104], ["C", "2i", 0.4677, 0.7687, 0.5412], ["H", "2i", -0.0077, 0.3056, 0.7924], ["H", "2i", 0.0007, 0.9728, 0.6264], ["H", "2i", 0.0085, 0.723, 0.4814], ["H", "2i", 0.2035, 0.5942, 0.3883], ["H", "2i", 0.219, 0.1309, 0.7466], ["H", "2i", 0.2151, 0.5559, 0.7238], ["H", "2i", 0.2919, 0.0471, 0.2898], ["H", "2i", 0.356, 0.5072, 0.2221], ["H", "2i", 0.4931, 0.7744, 0.915], ["H", "2i", 0.4864, 0.9196, 0.1996], ["N", "2i", 0.0538, 0.2285, 0.1915], ["N", "2i", 0.0936, 0.9157, 0.8237], ["N", "2i", 0.1267, 0.879, 0.0332], ["N", "2i", 0.2039, 0.982, 0.9563], ["N", "2i", 0.3182, 0.34, 0.5614], ["N", "2i", 0.4355, 0.6508, 0.0759]], "relaxed_in": "r²SCAN+rVV10", "before_relaxation": {"source": "a measured one from the Crystallography Open Database", "space_group": "P-1", "cell": {"a": 8.045, "b": 8.708, "c": 10.171, "alpha": 94.61, "beta": 104.95, "gamma": 111.11}, "sites": [["C", "2i", 0.0292, 0.2512, 0.0557], ["C", "2i", 0.1268, 0.4035, 0.8749], ["C", "2i", 0.1451, 0.9856, 0.7136], ["C", "2i", 0.1553, 0.3917, 0.0128], ["C", "2i", 0.1696, 0.7767, 0.5399], ["C", "2i", 0.2494, 0.5395, 0.8402], ["C", "2i", 0.2564, 0.9087, 0.6531], ["C", "2i", 0.2746, 0.7088, 0.4864], ["C", "2i", 0.3074, 0.5186, 0.1087], ["C", "2i", 0.3942, 0.6591, 0.9442], ["C", "2i", 0.4174, 0.2893, 0.5115], ["C", "2i", 0.4456, 0.0971, 0.34], ["C", "2i", 0.4485, 0.9701, 0.7125], ["C", "2i", 0.4677, 0.7733, 0.546], ["H", "2i", 0.0264, 0.321, 0.8064], ["H", "2i", 0.0309, 0.9698, 0.642], ["H", "2i", 0.0403, 0.734, 0.5], ["H", "2i", 0.2162, 0.6201, 0.4108], ["H", "2i", 0.2176, 0.1053, 0.7454], ["H", "2i", 0.2339, 0.5497, 0.748], ["H", "2i", 0.3165, 0.0555, 0.2989], ["H", "2i", 0.3283, 0.5109, 0.2017], ["H", "2i", 0.4747, 0.7512, 0.9199], ["H", "2i", 0.493, 0.9422, 0.2112], ["N", "2i", 0.0467, 0.233, 0.1862], ["N", "2i", 0.0976, 0.9105, 0.8296], ["N", "2i", 0.1196, 0.8756, 0.035], ["N", "2i", 0.1996, 0.9777, 0.9594], ["N", "2i", 0.3219, 0.3324, 0.5561], ["N", "2i", 0.4263, 0.6515, 0.0773]]}}, "values": {"formation_energy_eV_per_atom": 0.105, "energy_above_hull_meV_per_atom": 279, "cohesive_energy_eV_per_atom": 5.23, "band_gap_eV": 3.41, "gap_is_direct": false, "least_direct_gap_eV": 3.47, "density_g_per_cm3": 1.49, "volume_Å3_per_atom": 9.75, "magnetic_order": "none", "covalent_groups_of_non_metals_per_formula_unit": {"C14H10N6": 1}, "dimensions_of_bonding": 0, "is_polar": false, "nearest_neighbours_Å": {"C–H": 1.08, "C–N": 1.16, "N–N": 1.31, "C–C": 1.38}, "neighbours": {"C1": "2 N at 1.33 and 1.35 Å and 1 C at 1.45 Å", "C2, C5, C6, C8, C12 and C13": "1 H at 1.08 to 1.09 Å and 2 C at 1.38 to 1.40 Å (C–C–C 119 to 120°)", "C3": "2 H at 1.09 Å (111° apart), 1 N at 1.46 Å and 1 C at 1.51 Å (N–C–C 112°)", "C4 and C7": "3 C at 1.39 to 1.51 Å", "C9 and C10": "1 H at 1.08 to 1.09 Å, 1 N at 1.33 to 1.34 Å and 1 C at 1.39 to 1.40 Å (N–C–C 123°)", "C11": "1 N at 1.16 Å and 1 C at 1.42 Å (N–C–C 177°)", "C14": "3 C (2 at 1.40 and 1 at 1.42 Å)", "H1, H2, H3, H4, H5, H6, H7, H8, H9 and H10": "1 C at 1.08 to 1.09 Å", "N1 and N3": "1 N at 1.31 to 1.32 Å and 1 C at 1.33 to 1.35 Å (N–N–C 102 to 106°)", "N2": "2 N at 1.32 Å (114° apart) and 1 C at 1.46 Å", "N4": "2 N at 1.31 and 1.32 Å (106° apart)", "N5": "1 C at 1.16 Å", "N6": "2 C at 1.33 and 1.34 Å (118° apart)"}, "lowest_mixture_of_other_formulas": [{"formula": "C", "share_of_atoms": 0.4}, {"formula": "C3H6N6", "space_group": "P2_1/c", "share_of_atoms": 0.333, "formation_energy_eV_per_atom": -0.23}, {"formula": "NH3", "space_group": "P2_13", "share_of_atoms": 0.267, "formation_energy_eV_per_atom": -0.365, "structure_is_from": "the Materials Project"}], "energy_above_that_mixture_meV_per_atom": 279}, "measured": ["Measured at an unlisted temperature: a = 8.045 Å, b = 8.708 Å, c = 10.171 Å, α = 94.61°, β = 104.95° and γ = 111.11° (Hu, Acta Crystallographica E, 2008; COD 2218384). The relaxed volume is 7.1% smaller. In the measured cell, the relaxed fractional coordinates put every atom but H within 0.13 Å of its measured place, and every H within 0.28 Å. A measured place of H is often rough, above all where it was found with X-rays, which hardly see H and put it too near the atom that it is bonded to."], "notes_on_the_results": {"notes": ["DFT reaches this structure both by itself and after a learned potential has taken the relaxation's first steps. No distortion of lower symmetry was looked for, except any that an order of spins or orbitals brings, so the crystal may be unstable against one.", "Its volume ends 7% smaller than in the measured structure from which it began. The calculation leaves out thermal and zero-point expansion.", "The strongest bonds, judged by their lengths, form separate C₁₄H₁₀N₆ groups, and the shortest contact between those is H–N at 2.32 Å. Between atoms other than H it is C–N at 3.22 Å.", "No moments survive from a start with parallel spins.", "The band gap is indirect, from a point near k = (−0.48, 0.22, 0.22) to the zone-boundary point k = (0, 0.5, 0). The least direct gap lies at a point near k = (−0.45, 0.13, 0.24). Here k is in the reciprocal axes of the conventional cell."]}, "run_times": {"relaxation_and_ground_state": ["The learned potential PET-MAD, first guess at the structure, which DFT may not use (60 atoms): 32 s on 4 vCPUs (Intel Xeon).", "r²SCAN+rVV10 single point, 2 runs (60 atoms, 18 k-points, spin-polarised): 10 to 13 s each on 16 vCPUs (AMD EPYC).", "r²SCAN+rVV10 relaxation, 5 runs (60 atoms): from 12 s (18 k-points, 2 steps) to 35 s (18 k-points, 14 steps) on 16 vCPUs, summing to 1.8 min.", "r²SCAN+rVV10 single point with band energies, 3 runs (60 atoms, 18 k-points): from 21 s (bands at 60 k-points) to 26 s (bands at 83 k-points) on 16 vCPUs, summing to 69 s.", "Together these used 55 vCPU-minutes."]}}